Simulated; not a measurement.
{"formula": "RaU(PO4)2", "space_group": "C2/c", "property": "orbital make-up of the electronic states", "method": {"name": "r²SCAN+U (U = 1 eV on uranium), with Löwdin's projections of the states", "program": "dft", "known_error": "We haven't tested it with a U on an f shell, and without a U another choice of orbitals often changes a share by 10 to 60% of itself, and typically moves a centre by 0.1 eV, or by 0.3 for an early metal's d and 0.7 for a metal's p."}, "notes": ["The DFT code projects the states on free atoms' orbitals, made orthogonal by Löwdin's method, and our own script averages over energy, so counts and shares are approximate.", "A shell's centre is the mean energy of the middle 80% of its filled states, over all its element's atoms, and its marks are the means around their 10% and 90% points. Its count includes its share of the bonds, so a formally empty shell has one too.", "What a shell has below the lowest energy that is counted, as in the 2s bands of N, O and F, is left out, so its count can be short.", "Energies are from the valence-band top, and states are counted down to −12 eV. A shell may have gaps between its marks, so its centre is a mean and needn't be a level. Weight in a distant band can pull a mark far out, and the centre too.", "The U lowers the filled states of the shell that it acts on and raises the empty ones, so these figures depend on its size.", "In reality the 5f states of U are much changed by spin–orbit coupling and by correlation, which are left out, so their figures are only a rough guide.", "The shares of the highest filled and the lowest empty state are means over any states that are degenerate with them. Those within 0.3 eV can differ, since a flatter band nearby can outweigh that state.", "The rest of the states lies in shells that aren't named, such as most elements' outer s, or in no orbital, as between the atoms. Most metals' empty p shells aren't projected on, so their neighbours' counts and shares take in part of that weight.", "The empty d shell of Ra is projected on for the shares, and not for the counts.", "The d shells of Ra and U are wide enough to take in part of the neighbours' states, so their weight in the filled states can be too high.", "The remaining notes are on the crystal's structure and ground state.", "Nearly all the compounds of Ra from which the hull is built are copies of like elements' compounds, so a missing competing phase is likelier than usual.", "The ground state's moments on uranium are the spins alone, without the orbital moments that spin–orbit coupling brings. The real moments on uranium, and their order, may be quite different, or they may vanish.", "In our tests on UO₂, CeO₂ and CeF₃, the gap in r²SCAN+U was about 1 to 3 eV too narrow (against the measured gaps in Chen and Kaltsoyannis, J. Phys. Chem. C 126, 11426, 2022; Lukens et al., Chemical Science, 2023; and Itoh et al., Journal of Luminescence, 2009).", "With spin–orbit coupling a gap in r²SCAN+U is usually too narrow, so it needn't be nearer the real one than the gap without.", "r²SCAN+U can choose the wrong magnetic order, or give one to a crystal that really has none."], "caution": "The crystal's structure or ground state is in some doubt; see the notes after the results.", "values": {"filled_shells": {"U 6d": {"electrons_per_atom": 1.4, "centre_eV": -5.2, "lower_mark_eV": -7.9, "upper_mark_eV": -2.6}, "U 5f": {"electrons_per_atom": 2.6, "centre_eV": -0.83, "lower_mark_eV": -4.3, "upper_mark_eV": -0.1}, "P 3p": {"electrons_per_atom": 1.0, "centre_eV": -6.31, "lower_mark_eV": -6.9, "upper_mark_eV": -4.8}, "O 2p": {"electrons_per_atom": 5.0, "centre_eV": -3.95, "lower_mark_eV": -7.1, "upper_mark_eV": -2.0}}, "shares_within_0.3_eV_of_the_valence_band_top_percent": {"U 5f": 89, "O 2p": 9, "the rest": 1}, "shares_within_0.3_eV_of_the_conduction_band_bottom_percent": {"U 5f": 92, "O 2p": 5, "U 6d": 1, "the rest": 1}, "shares_of_the_highest_filled_state_percent": {"U 5f": 85, "O 2p": 14, "the rest": 1}, "shares_of_the_lowest_empty_state_percent": {"U 5f": 93, "O 2p": 4, "U 6d": 1, "the rest": 2}, "other_spins_edge_below_the_valence_band_top_eV": 1.62, "other_spins_edge_above_the_conduction_band_bottom_eV": 1.03, "top_and_bottom_have_opposite_spins": false}, "structure": {"cell": {"a": 13.04, "b": 5.431, "c": 9.497, "beta": 102.86}, "sites": [["Ra", "4c", 0.25, 0.25, 0], ["U", "4e", 0, 0.1826, 0.25], ["P", "8f", 0.0874, 0.2606, 0.612], ["O", "8f", 0.0283, 0.1839, 0.9086], ["O", "8f", 0.1078, 0.4871, 0.1862], ["O", "8f", 0.1197, 0.2786, 0.4652], ["O", "8f", 0.1498, 0.0525, 0.7045]], "relaxed_in": "r²SCAN+U (U = 1 eV on uranium)", "starting_structure": "a guess, made by putting other elements into another crystal's structure, with its cell estimated from like compounds, by learned potentials and a fit to DFT's volumes"}, "ground_state": {"method": "r²SCAN+U", "program": "dft", "energy_above_hull_meV_per_atom": 0, "magnetic_order": "ferromagnetic", "kind_of_order_is_decided_in_this_method": false}, "notes_on_the_results": {"notes": ["The remaining notes are on the crystal's structure and ground state.", "The magnetic order is undecided, since the lowest states are too close to rank with confidence.", "An order of the f orbitals shifts atoms by up to 0.03 Å, which is averaged out in the structure that is given.", "The electrons with a U may settle in several states, and this is the lowest that a search found in this cell."]}, "run_times": {"this_property": ["r²SCAN+U single point with density of states, 2 runs (24 atoms, 75 k-points, 726-point k-mesh for the density of states, spin-polarised): 5.5 to 10 min each on 16 vCPUs (Intel Xeon).", "Of these, the runs added for the analysis of the shells (methods run: r²SCAN+U) used 89 vCPU-minutes.", "Of these, the runs added for the analysis of the band edges (methods run: r²SCAN+U) used 2.8 vCPU-hours.", "A calculation may also rest on runs that weren't added for it."]}}